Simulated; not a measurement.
{"formula": "ZnSn2O5", "space_group": "Cmcm", "property": "point defect", "of": {"defect": "Sn on Zn's site"}, "method": {"name": "HSE06 supercell at one k-point, with the atoms held where r²SCAN left them after a search in PBEsol, and corrected for its size", "program": "VASP 6.6.1, with our DFT code for the band gap and the permittivities, and pydefect 0.10.1 for the correction", "known_error": "This sort of defect wasn't checked systematically, but donors' levels deeper than 0.1 eV were 0.3 eV from measured ones on average, and anion vacancies' 0.5 eV."}, "notes": ["Charges from +2 to 0 were calculated, in a supercell of 80 atoms whose images lie 10.3 Å apart. There, at one mean-value k-point, away from Γ, VASP relaxed ten defect structures with PBEsol, and then, with r²SCAN, the best at each charge that the defect held. A relaxation stops, often at its first step in the second functional, once it is predicted to gain under 4 meV more in the first or 8 meV in the second, and that gain is counted. One that runs out of steps may have up to 50 meV left. The size correction (after Kumagai and Oba) uses a static permittivity of 9.2 to 15.7 by axis.", "Only the nearest neighbours are listed, so longer bonds may be left out.", "The remaining notes are on the crystal's structure and ground state.", "The gap of an oxide of Zn, Cd, In or tetravalent Sn in r²SCAN is often half the real one."], "caution": "Some of these results are doubtful; see the notes after them.", "values": {"host_band_gap_eV": 2.74, "stable_charges": [2, 1, 0], "further_charges_may_be_stable": true, "transition_levels": [{"charges": "+2/+1", "above_valence_band_eV": 2.65, "below_conduction_band_eV": 0.09, "kind": "shallow donor"}, {"charges": "+1/0", "above_valence_band_eV": 2.72, "below_conduction_band_eV": 0.02, "kind": "shallow donor"}]}, "structure": {"cell": {"a": 3.937, "b": 10.326, "c": 10.28}, "sites": [["Zn", "4c", 0, 0.1823, 0.25], ["Sn", "8f", 0, 0.1368, 0.567], ["O", "4c", 0, 0.7752, 0.25], ["O", "8f", 0, 0.0513, 0.1135], ["O", "8f", 0, 0.3076, 0.06]], "relaxed_in": "r²SCAN", "starting_structure": "a calculated one from the Alexandria database"}, "ground_state": {"method": "r²SCAN", "program": "our DFT code", "energy_above_hull_meV_per_atom": 85, "magnetic_order": "none"}, "notes_on_the_results": {"notes": ["VASP then ran HSE06 on two of the defect's structures and on the perfect cell, with the atoms held. Those are the states that were stable in r²SCAN or might become so, and the hybrid hasn't tested any other charge. The valence-band top is the perfect cell's highest level, moved by r²SCAN's step from its k-point to the true top, and the gap of 2.7 eV is HSE06's by our DFT code. These values leave out spin–orbit coupling, which hardly changes the ground state's gap.", "As the Fermi level rises through the gap, the defect's charge goes from +2 to +1, then 0. (+2/+1) is shallow: no deeper state of its electron was found, and a hydrogen-like model with a calculated band mass of 0.25 free-electron masses binds it by roughly 0.087 eV. (+1/0) is shallow: no deeper state of its electron was found, and a hydrogen-like model with a calculated band mass of 0.25 free-electron masses binds it by roughly 0.022 eV. No negative state was found to be stable in the gap.", "Counting from the valence-band top, the study from r²SCAN's energies, in the same gap, has (+2/+1) shallow, about 0.087 eV from the conduction-band bottom by a hydrogen-like model; (+1/0) shallow, about 0.022 eV from the conduction-band bottom by a hydrogen-like model.", "At a charge of +2, it has 6 O at 2.00 to 2.18 Å, where Zn had 6 O at 1.95 to 2.34 Å.", "In HSE06 some of the charge is in a band at a charge of +1, so that state is left out.", "No run was made at a negative charge, since the search stops where PBEsol shows no level of the defect's own for more electrons, so such a state isn't ruled out.", "These further numbers aren't settled. A state at a charge of +1 isn't counted, since some of the charge is in a band. If it is counted, then by HSE06's own states, at +2 and +1, (+2/+1) lies 0.15 eV inside the conduction band. The energy of so spread an electron depends on the cell. At its one k-point, the perfect crystal's lowest empty level lies 0.79 eV above the conduction-band bottom, and the electron gains up to 0.13 eV by exchange with itself.", "A shallow level's depth isn't the hybrid's own, since the model takes its mass and permittivity from the study in r²SCAN. HSE06 often makes so wide a gap too narrow, by a few tenths of an eV or, in the widest, by over 2 eV, so levels may lie further from one edge or both than is given, and one just inside the true gap may be missed."]}, "run_times": {"this_property": ["Our DFT code, r²SCAN single point (16 atoms, 48 k-points): 11 s on 4 vCPUs (Intel Xeon Platinum 8259CL).", "Our DFT code, HSE06 single point with band energies (16 atoms, 81 k-points, bands at 3 k-points): 83 s on 16 vCPUs (Intel Xeon).", "Our DFT code, r²SCAN single point with band energies (16 atoms, 96 k-points, bands at 4 k-points): 12 s on 4 vCPUs (Intel Xeon 6975P-C).", "Our DFT code, r²SCAN DFPT Γ-point phonons, permittivity and Born charges with their ground state (16 atoms, 80 k-points, further k-points of its own for the field's response): 6.0 min on 4 vCPUs (Intel Xeon Platinum 8488C).", "pydefect, finite-size charge corrections, 9 runs: 2 to 4 s each on 4 vCPUs (AMD EPYC), summing to 25 s.", "Its runs, timed or not, include those on the perfect crystal, and the semilocal search for the defect's structures."]}}